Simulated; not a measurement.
{"formula": "K2ScCrSe4", "space_group": "P2/m", "property": "orbital make-up of the electronic states", "method": {"name": "r²SCAN+rVV10, with Löwdin's projections of the states", "program": "our DFT code", "known_error": "In our tests on 61 crystals, our DFT code and VASP agreed within 0.05 eV on a centre and 1 point on a share nine times in ten, but another choice of orbitals often changes a share by 10 to 60% of itself, and typically moves a centre by 0.1 eV, or by 0.3 for an early metal's d and 0.7 for a metal's p."}, "notes": ["Our DFT code projects the states on free atoms' orbitals, made orthogonal by Löwdin's method, and our own script averages over energy, so counts and shares are approximate.", "A shell's centre is the mean energy of the middle 80% of its filled states, over all its element's atoms, and its marks are the means around their 10% and 90% points. Its count includes its share of the bonds, so a formally empty shell has one too.", "Energies are from the valence-band top, and states are counted down to −17 eV. A shell may have gaps between its marks, so its centre is a mean and needn't be a level. Weight in a distant band can pull a mark far out, and the centre too.", "The shares of the highest filled and the lowest empty state are means over any states that are degenerate with them. Those within 0.3 eV can differ, since a flatter band nearby can outweigh that state.", "The rest of the states lies in shells that aren't named, such as most elements' outer s, or in no orbital, as between the atoms. Most metals' empty p shells aren't projected on, so their neighbours' counts and shares take in part of that weight.", "The d shell of Sc is wide enough to take in part of the neighbours' states, so its weight in the filled states can be too high.", "These states are calculated without spin–orbit coupling, which would split Se 4p.", "The remaining notes are on the crystal's structure and ground state.", "Without a U, the gap in r²SCAN+rVV10 of a compound with moments on an open d shell can be several times too narrow.", "r²SCAN+rVV10 can choose the wrong magnetic order, or give one to a crystal that really has none."], "values": {"filled_shells": {"K 3p": {"electrons_per_atom": 6.0, "centre_eV": -13.88, "lower_mark_eV": -14.2, "upper_mark_eV": -13.4}, "Sc 3d": {"electrons_per_atom": 1.6, "centre_eV": null, "lower_mark_eV": null, "upper_mark_eV": -1.1}, "Cr 3d": {"electrons_per_atom": 4.7, "centre_eV": -1.99, "lower_mark_eV": -3.9, "upper_mark_eV": -0.9}, "Se 4p": {"electrons_per_atom": 4.9, "centre_eV": -2.2, "lower_mark_eV": -3.7, "upper_mark_eV": -0.8}}, "shares_within_0.3_eV_of_the_valence_band_top_percent": {"Se 4p": 92, "Cr 3d": 4, "Sc 3d": 2, "the rest": 2}, "shares_within_0.3_eV_of_the_conduction_band_bottom_percent": {"Cr 3d": 50, "Se 4p": 29, "Sc 3d": 11, "the rest": 10}, "shares_of_the_highest_filled_state_percent": {"Se 4p": 99, "the rest": 1}, "shares_of_the_lowest_empty_state_percent": {"Cr 3d": 55, "Se 4p": 26, "Sc 3d": 6, "the rest": 13}}, "structure": {"cell": {"a": 6.728, "b": 3.896, "c": 7.798, "beta": 106.9}, "sites": [["K", "1a", 0, 0, 0], ["K", "1e", 0.5, 0.5, 0], ["Sc", "1f", 0, 0.5, 0.5], ["Cr", "1g", 0.5, 0, 0.5], ["Se", "2m", 0.2424, 0, 0.6943], ["Se", "2n", 0.2828, 0.5, 0.3132]], "relaxed_in": "r²SCAN+rVV10", "starting_structure": "a calculated one from the Alexandria database"}, "ground_state": {"method": "r²SCAN+rVV10", "program": "our DFT code", "energy_above_hull_meV_per_atom": 24, "magnetic_order": "antiferromagnetic"}, "notes_on_the_results": {"notes": ["Part of Sc 3d lies far down, among the s bands, which pull its lower mark down to −8.4 eV, and can pull its centre too, which comes out at −2.41 eV, so neither is given as a value.", "The highest energy at which K 3p holds most of the states is −13.54 eV, and the next band begins 0.25 eV above that."]}, "run_times": {"this_property": ["Our DFT code, r²SCAN+rVV10 single point with density of states (16 atoms, 63 k-points, 490-point k-mesh for the density of states, spin-polarised): 93 s on 16 vCPUs (Intel Xeon)."]}}